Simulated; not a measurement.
{"formula": "SiAs4Se8", "space_group": "F-43m", "property": "point defect", "of": {"defect": "P on Si's site"}, "method": {"name": "HSE06 supercell at one k-point, with the atoms held where r²SCAN+rVV10 left them after a search in PBEsol, and corrected for its size", "program": "VASP 6.6.1, with our DFT code for the band gap and the permittivities, our DFT code for the step to the valence-band top, and pydefect 0.10.1 for the correction", "known_error": "Twenty donors' levels were 0.13 eV from measured ones on average, but the eight deeper than 0.1 eV were 0.3 off and the worst 1.2. Any check of this hybrid's levels against measurement, here or in the notes, used r²SCAN's step from the supercell's highest filled level to the valence-band top. None was repeated with the hybrid's own step, which is used here. That step is calculated in our DFT code, and is taken to be the same in VASP."}, "notes": ["Charges from +1 to −1 were calculated, in a supercell of 52 atoms whose images lie 10.9 Å apart. There, at one mean-value k-point, away from Γ, VASP relaxed nine defect structures with PBEsol, and then, with r²SCAN+rVV10, the best at each charge that the defect held. A relaxation stops, often at its first step in the second functional, once it is predicted to gain under 4 meV more in the first or 8 meV in the second, and that gain is counted. One that runs out of steps may have up to 50 meV left. The size correction (after Kumagai and Oba) uses a static permittivity of 28.", "Only the nearest neighbours are listed, so longer bonds may be left out."], "caution": "The crystal's structure or ground state is in some doubt; see the notes after the results.", "structure": {"cell": {"a": 10.911}, "sites": [["Si", "4a", 0, 0, 0], ["As", "16e", 0.3853, 0.3853, 0.3853], ["Se", "16e", 0.1207, 0.1207, 0.1207], ["Se", "16e", 0.6193, 0.6193, 0.6193]], "relaxed_in": "r²SCAN+rVV10", "starting_structure": "a calculated one from the Open Quantum Materials Database"}, "values": {"host_band_gap_eV": 1.03, "stable_charges": [1, -1], "transition_levels": [{"charges": "+1/-1", "above_valence_band_eV": 0.67, "below_conduction_band_eV": 0.36}]}, "ground_state": {"method": "r²SCAN+rVV10", "program": "our DFT code", "energy_above_hull_meV_per_atom": 49, "magnetic_order": "none"}, "notes_on_the_results": {"notes": ["VASP then ran HSE06 on three of the defect's structures and on the perfect cell, with the atoms held. Those are the states that were stable in r²SCAN or might become so, and the hybrid hasn't tested any other charge. The valence-band top is the perfect cell's highest level, moved by HSE06's own step from its k-point to the true top, and the gap of 1.0 eV is HSE06's by our DFT code. The step from the perfect cell's highest filled level to the valence-band top is 0.39 eV, by two HSE06 runs in our DFT code on r²SCAN+rVV10's structures: the perfect supercell at its one k-point, and the crystal's own cell on a k-mesh. Having only one k-point shifts that level, usually downwards through the exact exchange, and counting the step from it cancels that error.", "As the Fermi level rises through the gap, the defect's charge goes from +1 to −1. (+1/−1) lies 0.67 eV above the valence-band top and 0.36 eV below the conduction-band bottom. It takes more than one electron at once (negative U), and there the charge 0 lies 0.35 eV higher by a hydrogen-like estimate.", "Counting from the valence-band top, the study from r²SCAN+rVV10's energies, in the same gap, has (+1/−1) at 0.54 eV.", "At a charge of +1, it has 4 Se at 2.22 Å, where Si had 4 Se at 2.28 Å. At a charge of −1, it has 3 Se at 2.28 to 2.31 Å, where Si had 4 Se at 2.28 Å (of which 1 Se is now 4.33 Å away), and lies 1.9 Å off the site.", "The remaining notes are on the crystal's structure and ground state.", "At its size, the gap in r²SCAN+rVV10 is typically 20 to 40% too narrow, by our tests, and can be under half the real one."]}, "run_times": {"this_property": ["Our DFT code, r²SCAN single point, 2 runs (13 atoms): 17 s (5×5×5 k-mesh) and 18 s (3×3×3 k-mesh) on 4 vCPUs (Intel Xeon Platinum 8259CL).", "Our DFT code, r²SCAN single point with band energies, 2 runs (13 atoms, 4×4×4 k-mesh): 17 s (bands at 21 k-points) and 30 s (bands at 34 k-points) on 4 vCPUs.", "Our DFT code, HSE06 single point (13 atoms, 4×4×4 k-mesh): 64 s on 16 vCPUs (AMD EPYC).", "Our DFT code, r²SCAN single point with band energies (13 atoms, 4×4×4 k-mesh, bands at 4 k-points): 14 s on 4 vCPUs (AMD EPYC).", "Our DFT code, r²SCAN DFPT Γ-point phonons, permittivity and Born charges with their ground state (13 atoms, 4×4×4 k-mesh, 6×6×6 k-mesh for the density and further k-points of its own for the field's response): 80 s on 16 vCPUs (AMD EPYC).", "pydefect, finite-size charge corrections, 17 runs: 2 to 3 s each on 4 vCPUs (AMD EPYC), summing to 38 s.", "Our DFT code, HSE06 single point of the perfect supercell for the step to the valence-band top (52 atoms, 1 k-point): 60 s on 16 vCPUs (Intel Xeon).", "Our DFT code, HSE06 single point with band edges for the step to the valence-band top (13 atoms, 80 k-points): 2.1 min on 16 vCPUs (Intel Xeon).", "Its runs, timed or not, include those on the perfect crystal, and the semilocal search for the defect's structures."]}}